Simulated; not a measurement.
{"formula": "C", "crystal": "diamond", "space_group": "Fd-3m", "property": "how much a point defect lowers the lattice thermal conductivity", "of": {"defect": "Zr on C's site", "site": "8a (0.125, 0.125, 0.125)", "charge": 1, "unpaired_electrons": 1, "masses_amu": {"Zr": 91.2, "C": 12.0}, "1e20_per_cm3_as_percent_of_the_atoms": 0.056}, "method": {"programs": "VASP 6.6.1, with our own scripts for the relaxations and force constants", "steps": ["The defect's spin and starting structure were taken from a separate search of ours in VASP, among several structures. By that search's energies in r²SCAN, set against HSE06's band edges, this is its stable charge for Fermi levels from 0 to 0.69 eV above the valence-band top, in a gap of 5.3 eV.", "The aim was to relax it in r²SCAN in supercells of 64 and 216 sites, and in HSE06 and PBEsol in 64, in a uniform background charge, and to take its force constants from moving the nearby atoms by ±0.02 Å, for its scattering of phonons. The runs have a cutoff of 420 eV and one k-point, away from Γ, but for r²SCAN's relaxation in the small supercell, which has 4 symmetric ones."], "sites_in_the_supercells": {"small": 64, "large": 216}}, "no_result": "Its force constants in r²SCAN, in the small supercell, leave one distortion unstable, but relaxing along that gained under 1 meV. So either its well is too flat for these force constants to resolve, or the single k-point has softened it, and no harmonic scattering rates can be given.", "structure": {"host": {"cell_in_Å": {"r²SCAN": {"a": 3.561}, "HSE06": {"a": 3.543}, "PBEsol": {"a": 3.555}}, "sites_in_r²SCAN": [["C", "8a", 0.125, 0.125, 0.125]], "origin_choice": 2, "starting_structure": "a measured one from the Crystallography Open Database"}}, "notes": ["VASP prints its BRMIX warning once in a charged cell's first, rough run, since that starts from neutral atoms' density. That one is harmless."], "run_times": ["r²SCAN relaxation in VASP, 2 runs (64 atoms): 473 to 521 s each on 32 vCPUs (AMD EPYC).", "r²SCAN relaxation in VASP, 2 runs (64 atoms): 77 to 82 s each on 16 vCPUs (AMD EPYC, Intel Xeon).", "r²SCAN force constants in VASP, 2 runs (64 atoms): 964 to 3,334 s each on 16 vCPUs (AMD EPYC, Intel Xeon).", "the change in the force constants, and the supercell's stability: 1 s on 4 vCPUs (AMD EPYC)."]}